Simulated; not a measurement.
{"formula": "MgSe", "space_group": "F-43m", "property": "surface energy and band edges", "of": {"face": "(2 1 1)", "terminations": ["MgSe, with MgSe at 1.21 Å beneath it as cut", "MgSe, with MgSe at 1.21 Å beneath it as cut"]}, "method": {"name": "r²SCAN+rVV10 on a slab", "program": "dft"}, "notes": ["The cut breaks 9.3 Mg–Se (2.57 Å) bonds per nm², for the two new faces together.", "The slab's two sides end in the same planes, but their atoms may lie differently, so its energy and stress are their means, and any pair of numbers has one for each.", "The slab is bare and stoichiometric. A learned potential (PET-OMat) chose its cut.", "The remaining notes are on the crystal's structure and ground state.", "The gap in r²SCAN+rVV10 is typically 20 to 30% too narrow, by our tests."], "caution": "Some of these results are doubtful; see the notes after them.", "structure": {"cell": {"a": 5.928}, "sites": [["Mg", "4a", 0, 0, 0], ["Se", "4c", 0.25, 0.25, 0.25]], "relaxed_in": "r²SCAN+rVV10", "starting_structure": "a calculated one from the Open Quantum Materials Database", "slab": {"atoms": 72, "thickness_A": 21.8, "surface_cell": {"a": 8.38, "b": 10.27, "gamma": 90.0}}}, "values": {"mean_surface_energy_J_per_m2": null, "ionisation_energy_eV": null, "electron_affinity_eV": null}, "ground_state": {"method": "r²SCAN+rVV10", "program": "dft", "energy_above_hull_meV_per_atom": 24, "magnetic_order": "none"}, "notes_on_the_results": {"notes": ["As cut, the slab has an electric field inside, from a polar cut or from charge that passes between its sides, and it wasn't relaxed. Another termination of this face needn't have one. Such a field tilts a slab's levels, and makes its energy depend on its thickness. So its figures are unreliable, and none is given as a value.", "The remaining notes are on the crystal's structure and ground state.", "The crystal lies 24 meV per atom above another structure of this formula, a measured one (COD 9008673) in space group Fm-3m."], "on_the_method": {"known_error": "None applies, since it gives no value."}}, "run_times": {"this_property": ["The learned potential PET-OMat, first guess at the structure, which DFT may not use (2 atoms): 14 s on 4 vCPUs (Intel Xeon).", "The learned potential PET-OMat, screening and relaxations of candidate slabs, 4 runs (at most 128 atoms): from 33 s to 98 s (both of those: 1 face) on 16 vCPUs (AMD EPYC), summing to 4.2 min.", "r²SCAN+rVV10 relaxation in a fixed cell (14 atoms, 12 k-points, cell with vacuum, 4 steps): 23 s on 4 vCPUs (AMD EPYC).", "r²SCAN+rVV10 relaxation in a fixed cell, 5 runs (cell with vacuum): from 9 s (20 atoms, 9 k-points, 3 steps) to 59 s (72 atoms, 4 k-points, 4 steps) on 16 vCPUs, summing to 2.2 min.", "r²SCAN+rVV10 single point, 9 runs: from 4 s (2 atoms, 240 k-points) to 38 s (20 atoms, 20 k-points, cell with vacuum) on 4 vCPUs (AMD EPYC), summing to 2.4 min.", "r²SCAN+rVV10 single point, 11 runs: from 14 s (2 atoms, 3,744 k-points) to 3.0 min (72 atoms, 42 k-points, cell with vacuum) on 16 vCPUs (AMD EPYC), summing to 10 min.", "r²SCAN+rVV10 single point with band energies, 3 runs (cell with vacuum): from 23 s (20 atoms, 20 k-points, bands at 33 k-points) to 2.7 min (72 atoms, 6 k-points, bands at 17 k-points) on 16 vCPUs (AMD EPYC), summing to 3.7 min.", "r²SCAN+rVV10 single point with band energies (2 atoms, 5×5×5 k-mesh, bands at 1 k-point): 3 s on 4 vCPUs (AMD EPYC).", "HSE06 single point with band energies (2 atoms, 5×5×5 k-mesh, bands at 2 k-points): 8 s on 16 vCPUs (Intel Xeon).", "HSE06 single point, 2 runs (9 k-points, cell with vacuum): 62 s (14 atoms) and 3.4 min (20 atoms) on 16 vCPUs (AMD EPYC).", "HSE06 single point (52 atoms, 4 k-points, cell with vacuum): 26 min on 32 vCPUs (AMD EPYC).", "Together these used 21 vCPU-hours.", "These runs were for 5 cuts of its faces together."]}}